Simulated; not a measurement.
{"formula": "Ti2Se3", "space_group": "Cc", "property": "band gap", "method": {"name": "HSE06, without phonons or spin–orbit coupling", "program": "dft", "known_error": "In our tests on 44 magnetic insulators of 3d metals, HSE06 missed the measured gap, mostly an edge of absorption, by 0.7 eV on average, and was usually too wide."}, "notes": ["HSE06's band edges were sought on its k-mesh, at points where the ground state's bands lie at or near their edges, and where its own levels pointed to a narrower gap. So a place that symmetry doesn't fix is usually taken from those bands, and is only rough.", "HSE06 can hold up moments and open a false gap in a compound that is really a metal, as many with one d electron or a mixed valence are.", "Coordinates of k are in the reciprocal axes of the conventional cell.", "The remaining notes are on the crystal's structure and ground state.", "Without a U, r²SCAN can turn an insulating sulfide or selenide with moments into a metal, as r²SCAN did GaV₄S₈ in our tests, though most such metals had no gap in HSE06 either."], "caution": "Some of these results are doubtful; see the notes after them.", "values": {"band_gap_eV": 0.72, "gap_type": "indirect", "valence_top_at": "near k = (0.2, 0.2, 0.3)", "conduction_bottom_at": "zone-boundary point k = (0.5, 0.5, 0)", "least_direct_gap_eV": 0.82, "least_direct_gap_at": "zone-boundary point k = (0.5, 0.5, 0)", "sizes_of_the_largest_moments_within_atomic_spheres_μB": {"Ti": 0.8}}, "structure": {"cell": {"a": 10.838, "b": 6.252, "c": 12.517, "beta": 106.76}, "sites": [["Ti", "4a", 0, 0.0851, 0], ["Ti", "4a", 0.0893, 0.0846, 0.266], ["Ti", "4a", 0.1673, 0.4208, 0.4998], ["Ti", "4a", 0.3361, 0.0869, 0.0001], ["Se", "4a", 0.0443, 0.4162, 0.1288], ["Se", "4a", 0.1257, 0.2583, 0.8722], ["Se", "4a", 0.2092, 0.0825, 0.6251], ["Se", "4a", 0.2961, 0.2532, 0.3731], ["Se", "4a", 0.378, 0.4172, 0.1289], ["Se", "4a", 0.4546, 0.2453, 0.8727]], "relaxed_in": "r²SCAN", "starting_structure": "a guess, made by putting other elements into another crystal's structure, and relaxing or resizing it with learned potentials"}, "ground_state": {"method": "r²SCAN", "program": "dft", "energy_above_hull_meV_per_atom": 6, "band_gap_eV": 0.0, "magnetic_order": "antiferromagnetic", "kind_of_order_is_decided_in_this_method": false}, "notes_on_the_results": {"notes": ["HSE06's run for the gap ends with other moments than the ground state's: the moment on one Ti goes from 0.13 to 0.70 μB.", "The structure was relaxed as a metal's, since r²SCAN leaves it no gap.", "The remaining notes are on the crystal's structure and ground state.", "The crystal lies 6 meV per atom above another structure of this formula, one from OQMD in space group P2_1/m.", "The magnetic order is undecided, since the lowest states are too close to rank with confidence. DFT often gives a metal weak moments that the real one lacks, so this one's may not be real."]}, "run_times": {"this_property": ["HSE06 single point with band energies, 3 runs (20 atoms, 50 k-points, spin-polarised): from 6.4 min (bands at 12 k-points) to 7.0 min (bands at 9 k-points) on 32 vCPUs (AMD EPYC), summing to 20 min.", "PBEsol+U single point, 2 runs (20 atoms, 9 k-points, spin-polarised): 68 to 69 s each on 4 vCPUs (AMD EPYC).", "PBEsol+U search for the lowest filling of the orbitals (20 atoms, 9 k-points, spin-polarised, light settings): 20 min on 4 vCPUs (AMD EPYC).", "Together these used 12 vCPU-hours."]}}